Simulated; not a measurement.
{"formula": "Ti6V2Mo", "space_group": "P-1", "property": "Bader charges", "method": {"name": "r²SCAN, with Bader's analysis of the density", "program": "our DFT code", "known_error": "In our tests on over 100 crystals, our DFT code's and VASP's mean charges of an element differed by 0.01 e in the median, and by about 0.3 e at most, in perchlorates, where our DFT code's match a calculation with all the electrons."}, "notes": ["Sites are numbered by element in the order of the structure's list, and are given only where an element's atoms differ by 0.05 e or more.", "A Bader charge is not an oxidation state: in a salt it's usually smaller, and in an alloy it also counts how the atoms share the space.", "Our own script averages the atoms' charges, and gives any maximum of the density on a bond between two like atoms of a non-metal or metalloid to those atoms.", "Electrons between the atoms, as in an electride, count as an atom's unless the density has a maximum there.", "The remaining notes are on the crystal's structure and ground state.", "r²SCAN can give a metal moments that are too large, or that the real one lacks, and can choose the wrong order."], "structure": {"cell": {"a": 2.862, "b": 6.852, "c": 7.686, "alpha": 99.53, "beta": 90.56, "gamma": 98.47}, "sites": [["Ti", "2i", 0.1559, 0.6834, 0.1084], ["Ti", "2i", 0.2909, 0.0038, 0.6656], ["Ti", "2i", 0.4336, 0.3421, 0.2352], ["V", "2i", 0.101, 0.3384, 0.5564], ["Mo", "1a", 0, 0, 0]], "relaxed_in": "r²SCAN", "starting_structure": "a calculated one from the Alexandria database"}, "values": {"mean_charges_e": {"Ti": 0.53, "V": -0.74, "Mo": -1.68}, "charges_of_unlike_sites_e": {"Ti1": 0.41, "Ti2": 0.59, "Ti3": 0.58}, "mean_basin_volumes_Å3": {"Ti": 14.2, "V": 18.9, "Mo": 24.3}}, "ground_state": {"method": "r²SCAN", "program": "our DFT code", "energy_above_hull_meV_per_atom": 43, "magnetic_order": "antiferromagnetic"}, "run_times": {"this_property": ["Our DFT code, r²SCAN single point with Bader charges (18 atoms, 450 k-points, spin-polarised): 5.9 min on 16 vCPUs (AMD EPYC)."]}}